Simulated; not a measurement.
{"formula": "RbSc2InS4", "space_group": "P-6m2", "property": "band gap", "method": {"name": "HSE06, without phonons or spin–orbit coupling, but for the values that name the coupling", "program": "dft", "known_error": "In our tests on 150 semiconductors to which it gave 1 to 4 eV, HSE06 missed the measured gap by 0.3 eV on average, and was up to about 1 eV too narrow in ionic ones."}, "values": {"band_gap_eV": 1.85, "gap_type": "indirect", "valence_top_at": "A", "conduction_bottom_at": "M", "least_direct_gap_eV": 2.79, "least_direct_gap_at": "L", "band_gap_with_spin_orbit_eV": 1.84}, "structure": {"cell": {"a": 3.796, "c": 15.02}, "sites": [["Rb", "1a", 0, 0, 0], ["Sc", "2h", "1/3", "2/3", 0.2542], ["In", "1f", "2/3", "1/3", 0.5], ["S", "2g", 0, 0, 0.3487], ["S", "2i", "2/3", "1/3", 0.1604]], "relaxed_in": "r²SCAN", "starting_structure": "a calculated one from the Open Quantum Materials Database"}, "ground_state": {"method": "r²SCAN", "program": "dft", "energy_above_hull_meV_per_atom": 58, "band_gap_eV": 1.39, "magnetic_order": "none"}, "notes_on_the_results": {"notes": ["The gap with spin–orbit coupling is HSE06's, less the 0.01 eV that the coupling takes from the gap in r²SCAN on this structure."]}, "run_times": {"this_property": ["HSE06 single point with band energies (8 atoms, 98 k-points, bands at 7 k-points): 46 s on 16 vCPUs (Intel Xeon).", "r²SCAN+SOC single point with band energies (8 atoms, 72 k-points, with a search for the band edges over many further k-points): 11 s on 16 vCPUs (Intel Xeon).", "Together these used 15 vCPU-minutes.", "Of these, the runs added for a study of the band edges with spin–orbit coupling (methods run: r²SCAN+SOC) used 2.9 vCPU-minutes.", "A calculation may also rest on runs that weren't added for it."]}}